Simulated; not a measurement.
{"formula": "Ba2TaO3N", "space_group": "Cmcm", "property": "relaxed structure and formation energy", "method": {"name": "r²SCAN", "program": "dft", "known_error": "On oxides and halides in our tests, it missed measured formation enthalpies by 0.07 eV per atom and volumes by 1% on average. Its competing phases and elements may have used any of our builds. Put on one zero, their energies agreed within 0.13 meV per atom in nine of ten, but about one magnetic run in fifty ended in another state."}, "notes": ["The values with spin–orbit coupling rest on a further run, with no atom moved. All the others leave it out.", "The hull is built from a list of measured and predicted phases of these elements, in the same method. Most of those were relaxed by a learned potential and then loosely by DFT, which in a few left the potential's cell as it was.", "In our tests the cohesive energies of 22 transition metals missed by 0.4 eV per atom on average, and a compound carries its elements' errors in proportion.", "A label such as O1 counts that element's sites, in the structure's order.", "The formation energy is relative to bcc Ba, bcc Ta, O₂ molecules and N₂ molecules.", "Our list of phases has no other structure of this formula, so none was compared.", "The gap in r²SCAN is typically 20 to 30% too narrow, by our tests."], "caution": "Some of these results are doubtful; see the notes after them.", "structure": {"cell": {"a": 13.396, "b": 5.854, "c": 5.817}, "sites": [["Ba", "8g", 0.1454, 0.2383, 0.25], ["Ta", "4c", 0, 0.7306, 0.25], ["O", "4a", 0, 0, 0], ["O", "8g", 0.1504, 0.7615, 0.25], ["N", "4b", 0, 0.5, 0]], "relaxed_in": "r²SCAN", "before_relaxation": {"source": "a calculated one from the Open Quantum Materials Database", "space_group": "Cmcm", "cell": {"a": 13.394, "b": 5.861, "c": 5.824}, "sites": [["Ba", "8g", 0.1453, 0.2404, 0.25], ["Ta", "4c", 0, 0.7322, 0.25], ["O", "4a", 0, 0, 0], ["O", "8g", 0.1515, 0.7621, 0.25], ["N", "4b", 0, 0.5, 0]]}}, "values": {"formation_energy_eV_per_atom": -2.75, "energy_above_hull_meV_per_atom": 0, "cohesive_energy_eV_per_atom": 6.37, "band_gap_eV": 1.39, "gap_is_direct": true, "least_direct_gap_eV": 1.39, "density_g_per_cm3": 7.54, "volume_Å3_per_atom": 16.29, "magnetic_order": "none", "formation_energy_with_spin_orbit_eV_per_atom": -2.748, "band_gap_with_spin_orbit_eV": 1.37, "least_direct_gap_with_spin_orbit_eV": 1.37, "dimensions_of_bonding": 3, "is_polar": false, "nearest_neighbours_Å": {"Ta–N": 1.98, "Ta–O": 2.02, "Ba–O": 2.74}, "neighbours": {"Ba": "7 O at 2.74 to 3.06 Å and 2 N at 2.87 Å", "Ta": "2 N at 1.98 Å and 4 O (2 at 2.02 and 2 at 2.15 Å) [TaN₂O₄ octahedron, angles 85 to 94°]", "O1": "2 Ta at 2.15 Å (180° apart) and 4 Ba at 2.80 Å", "O2": "1 Ta at 2.02 Å and 5 Ba at 2.74 to 3.06 Å", "N": "2 Ta at 1.98 Å (180° apart) and 4 Ba at 2.87 Å"}, "shortest_distances_of_other_pairs_Å": {"Ba–Ta": 3.48, "Ba–Ba": 3.89, "Ta–Ta": 3.97}, "lowest_mixture_of_other_formulas": [{"formula": "BaTaO2N", "space_group": "P3_121", "share_of_atoms": 0.714, "formation_energy_eV_per_atom": -2.66, "structure_is_from": "our own calculations"}, {"formula": "BaO", "space_group": "Fm-3m", "share_of_atoms": 0.286, "formation_energy_eV_per_atom": -2.759, "structure_is_from": "the Materials Project"}], "energy_above_that_mixture_meV_per_atom": -62}, "notes_on_the_results": {"notes": ["A learned potential took the relaxation's first steps, and DFT finished it. Its relaxation looked for no distortion of lower symmetry, except any that an order of spins or orbitals brings. A separate calculation of its harmonic phonons, in the same method, gave an imaginary mode. That may mean that the crystal would distort at 0 K. These values are for the structure as given.", "Through its 7 O and 2 N, Ba shares faces with 5 Ba and 4 Ta, edges with 4 Ba, and corners with 8 Ba and 1 Ta. Through its 4 O and 2 N, Ta shares faces with 8 Ba, and corners with 2 Ba and 4 Ta (Ta–N/O–Ta 180°).", "The relaxed crystal is itself among the listed phases, one from OQMD.", "No moments survive from a start with parallel spins.", "The band gap is direct, at Γ."]}, "run_times": {"relaxation_and_ground_state": ["The learned potential PET-MAD, first guess at the structure, which DFT may not use (14 atoms): 18 s on 4 vCPUs (Intel Xeon).", "r²SCAN single point, 3 runs (14 atoms): from 7 s (36 k-points) to 20 s (200 k-points) on 4 vCPUs (AMD EPYC), summing to 43 s.", "r²SCAN relaxation (14 atoms, 48 k-points, 5 steps): 15 s on 4 vCPUs (AMD EPYC).", "r²SCAN single point with band energies (14 atoms, 36 k-points, bands at 72 k-points): 8 s on 16 vCPUs (AMD EPYC).", "r²SCAN single point with band energies (14 atoms, 36 k-points, bands at 19 k-points): 12 s on 4 vCPUs (AMD EPYC).", "r²SCAN+SOC single point with band energies (14 atoms, 36 k-points, bands at 9 k-points): 11 s on 16 vCPUs (AMD EPYC).", "Together these used 11 vCPU-minutes."]}}